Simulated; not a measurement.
{"formula": "AgInZrS4", "space_group": "Imma", "property": "effective masses", "method": {"name": "r²SCAN without spin–orbit coupling or phonons, as the bare bands' conductivity masses, averaged over each edge's carriers at 300 K", "program": "The DFT code and BoltzTraP2 26.3.1", "known_error": "In our tests against HSE06 with spin–orbit coupling, r²SCAN's mean masses were 8% off for the electrons of 12 semiconductors and 13% off for the holes of nine, which were mostly too light."}, "notes": ["A carrier's mass is the harmonic mean over directions.", "The distance to the next band is the least at one k-point, among the states within 0.1 eV of the edge.", "The remaining notes are on the crystal's structure and ground state.", "r²SCAN puts Cu's and Ag's filled d levels too high, so such a compound's gap is typically 0.6 to 1.1 eV too narrow, and can close."], "structure": {"cell": {"a": 7.541, "b": 7.606, "c": 11.089}, "sites": [["Ag", "4e", 0, 0.25, 0.621], ["In", "4a", 0, 0, 0], ["Zr", "4c", 0.25, 0.25, 0.25], ["S", "8h", 0, 0.0195, 0.2469], ["S", "8i", 0.2334, 0.25, 0.0151]], "relaxed_in": "r²SCAN", "starting_structure": "a calculated one from the Alexandria database"}, "values": {"electron_mass_mₑ": 0.46, "electron_masses_by_direction_mₑ": {"along b": 0.34, "along c": 0.51, "along a": 0.58}, "electron_density_of_states_mass_mₑ": 0.43, "effective_density_of_conduction_states_at_300_K_per_cm3": 7.1e+18, "conduction_bottom_at": "Γ", "distance_to_the_next_conduction_band_eV": 0.32, "hole_mass_mₑ": 0.92, "hole_masses_by_direction_mₑ": {"along a": 0.6, "along c": 1.2, "along b": 1.4}, "hole_density_of_states_mass_mₑ": 1.4, "effective_density_of_valence_states_at_300_K_per_cm3": 4.2e+19, "valence_top_at": "Γ", "distance_to_the_next_valence_band_eV": 0.0}, "ground_state": {"method": "r²SCAN", "program": "dft", "energy_above_hull_meV_per_atom": 17, "magnetic_order": "none"}, "run_times": {"this_property": ["r²SCAN single point with band energies, 6 runs (14 atoms, 72 k-points): from 8 s (bands at 38 k-points) to 27 s (bands at 320 k-points) on 16 vCPUs (AMD EPYC), summing to 1.8 min.", "BoltzTraP2, band interpolation and Boltzmann transport (14 atoms, 7 bands, 735 irreducible k-points): 23 s on 4 vCPUs (AMD EPYC).", "Together these used 30 vCPU-minutes."]}}